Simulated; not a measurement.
{"formula": "Y3GaTe6", "space_group": "Cmc2_1", "property": "band gap under pressure", "method": {"name": "r²SCAN+rVV10, from cells of slightly less and more volume with the shape and atoms relaxed, at 0 K", "program": "dft", "known_error": "In our tests of r²SCAN on nine mostly stiff crystals without moments, the gap's dE/d ln V was on average 1.0 eV from the measured one and its dE/dP 7 meV per GPa, though a soft crystal's error per GPa can be many times that."}, "notes": ["The slopes leave out spin–orbit coupling, which can change them.", "The remaining notes are on the crystal's structure and ground state.", "Without spin–orbit coupling, a narrow gap in r²SCAN+rVV10 of a compound of Sb, Te, Hg or Tl can be too wide as well as too narrow.", "With spin–orbit coupling a gap in r²SCAN+rVV10 is usually too narrow, so it needn't be nearer the real one than the gap without."], "caution": "The crystal's structure or ground state is in some doubt; see the notes after the results.", "structure": {"cell": {"a": 12.056, "b": 14.832, "c": 7.184}, "sites": [["Y", "4a", 0, 0.0938, 0], ["Y", "8b", 0.1809, 0.4034, 0.1126], ["Ga", "4a", 0, 0.295, 0.6459], ["Te", "4a", 0, 0.2789, 0.2848], ["Te", "4a", 0, 0.4597, 0.7949], ["Te", "8b", 0.1641, 0.0395, 0.3036], ["Te", "8b", 0.1696, 0.2305, 0.8319]], "relaxed_in": "r²SCAN+rVV10", "starting_structure": "a calculated one from the Alexandria database"}, "values": {"gap_slope_with_pressure_meV_per_GPa": -24.9, "gap_slope_with_log_volume_eV": 1.13, "least_direct_gap_slope_with_log_volume_eV": 2.12, "hydrostatic_bulk_modulus_GPa": 45.2}, "ground_state": {"method": "r²SCAN+rVV10", "program": "dft", "energy_above_hull_meV_per_atom": 48, "band_gap_eV": 0.97, "band_gap_with_spin_orbit_eV": 0.82, "magnetic_order": "none"}, "notes_on_the_results": {"notes": ["With 2% less and more volume (steps of 0.02 in ln V), and the shape and atoms relaxed, the pressure changes by +0.94 and −0.87 GPa, which is a bulk modulus of 45.2 GPa. Each 1% of volume changes a by 0.27%, b by 0.39% and c by 0.34%.", "The r²SCAN+rVV10 gap changes by −24 meV when squeezed and by +21 meV when stretched, so dE/d ln V is 1.13 eV and dE/dP is −24.9 meV per GPa.", "The least direct gap changes by −44 meV when squeezed and by +41 meV when stretched, so its dE/d ln V is 2.12 eV and its dE/dP is −46.9 meV per GPa.", "The remaining notes are on the crystal's structure and ground state.", "The ground state's band edges weren't searched for again with spin–orbit coupling, so its gap with that may be too wide."]}, "run_times": {"this_property": ["r²SCAN+rVV10 relaxation in a fixed cell, 6 runs (20 atoms, 72 k-points): from 47 s (3 steps) to 85 s (4 steps) on 16 vCPUs, summing to 6.7 min.", "r²SCAN+rVV10 single point with band energies, 3 runs (20 atoms, 48 k-points, bands at 23 k-points): 20 to 31 s each on 16 vCPUs (Intel Xeon), summing to 77 s.", "Together these used 2.1 vCPU-hours."]}}